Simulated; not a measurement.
{"formula": "Ag2AuAlF6", "space_group": "C2/m", "property": "lattice thermal conductivity", "of": {"temperature_K": 300}, "method": {"name": "the phonons' Boltzmann equation with three-phonon, four-phonon and isotope scattering, and wave-like tunnelling between branches, on forces from r²SCAN", "program": "The DFT code, phono3py 4.13 and FourPhonon 1.3, with our own scripts for the force constants", "known_error": "In our test of r²SCAN near 300 K on 7 crystals with such strongly damped phonons, it was typically a factor of 1.4 from the measured value, and mostly too low."}, "notes": ["The crystal is taken as perfectly ordered, and any mixing of its elements on one kind of site, as in a solid solution, would usually lower the conductivity, and greatly if their masses differ widely.", "The conductivity is a mean over directions, for the perfect lattice as it is at 0 K, whether or not that survives to this temperature.", "The force constants were fitted to the forces in 142 randomly displaced supercells, with Born charges found by perturbation theory with r²SCAN.", "The strongest bonds set the cubic forces' share, which says little of a loosely held atom.", "The carriers' medians are weighted by the heat that each mode carries, and that of the free path needn't be the product of the other two. These medians follow whichever modes still carry the heat, so more scattering can raise them.", "The carriers' speed along a direction is only its part that way, and the figures that name no direction are of the mean.", "Branches are counted from the lowest at each wavevector.", "The phonons' mesh has 1,078 wavevectors, and a listed mode's share of the heat is that of all its equivalent wavevectors together. The modes nearest Γ also stand for the longer waves that the mesh misses, so their shares, and those of the lowest frequencies, depend on the mesh. The four-phonon rates are sampled at random, so the lifetime and share of a mode that is scattered mostly that way can be far off.", "Tunnelling between branches is in the conductivity, and is left out of the shares of the heat and of the medians.", "An element's sites are numbered in the order in which the structure lists them.", "Wavevectors q are in the reciprocal axes of the conventional cell. After ≡ comes the shortest equivalent one.", "The values leave out spin–orbit coupling.", "The remaining notes are on the crystal's structure and ground state.", "r²SCAN puts Cu's and Ag's filled d levels too high, so such a compound's gap is typically 1 to 2 eV too narrow, and can close."], "caution": "Some of these results are doubtful; see the notes after them.", "values": {"conductivity_W_per_m_K": 1.6, "conductivity_by_axis_W_per_m_K": {"a": 2.5, "b": 0.83, "c": 1.3}, "principal_conductivities_W_per_m_K": [0.83, 1.2, 2.6], "isotopically_pure_conductivity_W_per_m_K": 1.6, "conductivity_in_100_nm_grains_W_per_m_K": 1.4, "conductivity_by_axis_within_one_100_nm_grain_W_per_m_K": {"a": 2.1, "b": 0.73, "c": 1.1}, "frequency_below_which_heat_is_carried_in_100_nm_grains_cm-1": {"50%": 44, "90%": 250}, "percent_of_heat_by_the_lowest_three_branches_in_100_nm_grains": 62, "lattice_thermal_diffusivity_mm2_per_s": 0.59, "isochoric_heat_capacity_MJ_per_m3_K": 2.61, "heat_carriers": {"median_free_path_nm": 7.1, "median_speed_km_per_s": 1.7, "median_lifetime_ps": 3.6, "percent_of_heat_capacity_that_carries_half_the_heat": 1.3}, "heat_carriers_along_the_best_direction": {"median_speed_km_per_s": 1.8, "median_lifetime_ps": 3.7, "percent_of_heat_capacity_that_carries_half_the_heat": 0.72}, "heat_carriers_along_the_worst_direction": {"median_speed_km_per_s": 1.1, "median_lifetime_ps": 4.6, "percent_of_heat_capacity_that_carries_half_the_heat": 0.5}, "frequency_below_which_heat_is_carried_cm-1": {"50%": 40, "90%": 213}, "percent_of_heat_by_frequency_cm-1": {"0 to 50": 62, "50 to 100": 18, "100 to 150": 7, "150 to 200": 2, "200 to 250": 2, "250 to 300": 1, "300 to 350": 1, "350 to 400": 1, "400 to 450": 1, "over 450": 4}, "percent_of_heat_by_branch": {"1": 17, "2": 31, "3": 19, "4": 2, "5": 2, "6": 3, "7 to 30": 25}, "modes_that_carry_the_most_heat": [{"branch": 3, "at": "q = (1/7, 0, −1/11)", "equivalent_wavevectors": 2, "frequency_cm-1": 28, "speed_km_per_s": 4.5, "lifetime_ps": 19, "percent_of_heat": 3.5}, {"branch": 2, "at": "q = (0, 1/7, 1/11)", "equivalent_wavevectors": 4, "frequency_cm-1": 17, "speed_km_per_s": 3.5, "lifetime_ps": 18, "percent_of_heat": 3.1}, {"branch": 2, "at": "q = (0, 0, 1/11)", "equivalent_wavevectors": 2, "frequency_cm-1": 15, "speed_km_per_s": 3.1, "lifetime_ps": 26, "percent_of_heat": 2.1}, {"branch": 3, "at": "q = (1/7, 1/7, 0)", "equivalent_wavevectors": 4, "frequency_cm-1": 40, "speed_km_per_s": 4.5, "lifetime_ps": 5.0, "percent_of_heat": 1.5}, {"branch": 3, "at": "q = (0, 1/7, 0)", "equivalent_wavevectors": 2, "frequency_cm-1": 18, "speed_km_per_s": 3.0, "lifetime_ps": 23, "percent_of_heat": 1.5}, {"branch": 3, "at": "q = (0, 0, 1/11)", "equivalent_wavevectors": 2, "frequency_cm-1": 23, "speed_km_per_s": 3.5, "lifetime_ps": 14, "percent_of_heat": 1.4}, {"branch": 3, "at": "q = (1/7, 1/7, −1/11)", "equivalent_wavevectors": 4, "frequency_cm-1": 32, "speed_km_per_s": 3.4, "lifetime_ps": 8.3, "percent_of_heat": 1.4}, {"branch": 2, "at": "q = (1/7, 2/7, −1/11)", "equivalent_wavevectors": 4, "frequency_cm-1": 27, "speed_km_per_s": 3.4, "lifetime_ps": 10, "percent_of_heat": 1.3}], "heat_capacity_weighted_anharmonic_linewidth_percent_of_frequency": 6.2, "cubic_forces_at_classical_thermal_displacements_percent_of_harmonic": 20, "four_phonon_percent_of_heat_carrying_phonons_scattering": 26, "tunnelling_percent_of_conductivity": 20}, "structure": {"cell": {"a": 6.937, "b": 8.334, "c": 5.043, "beta": 111.84}, "sites": [["Ag", "4g", 0, 0.1757, 0], ["Au", "2c", 0, 0, 0.5], ["Al", "2d", 0, 0.5, 0.5], ["F", "4i", 0.3141, 0, 0.6873], ["F", "8j", 0.149, 0.3477, 0.7383]], "relaxed_in": "r²SCAN", "starting_structure": "a calculated one from the Alexandria database"}, "ground_state": {"method": "r²SCAN", "program": "dft", "energy_above_hull_meV_per_atom": 47, "magnetic_order": "none"}, "notes_on_the_results": {"notes": ["The direction of the lowest principal value lies along b.", "The conductivity would be 32% higher without four-phonon scattering, and unchanged in the relaxation-time approximation.", "Our own correction for the longest sound waves, which phono3py's mesh samples poorly, gives 9% of the conductivity.", "The grains' walls are taken to scatter every phonon. The conductivity in grains includes 0.32 W/(m K) of tunnelling, which was calculated again with the walls' scattering added to the modes' widths. The values by axis within one grain include tunnelling.", "Tunnelling isn't calculated again for the mean values without four-phonon scattering and with one isotope of each element, but is held at 0.32 W/(m K).", "By the fitted force constants, the lowest optical mode at Γ is 57 cm⁻¹, with 76% of its kinetic energy on Ag and 24% on F (18% on F2); and the lowest mode of the waves that double the cell, at the zone-boundary point q = (1, 0, 0) ≡ (0, 1, 0), is 32 cm⁻¹, with 43% of its kinetic energy on Au, 41% on Ag and 13% on F. Under 40 cm⁻¹ the fit can be off by tens of cm⁻¹, and can hide a weak instability. A mode can be low because its atoms are heavy, so these shares needn't show which atom is held most loosely.", "At 300 K its phonons are strongly damped. Heat then also shifts their frequencies, which is left out, and can change the value by a third or more.", "A separate calculation of its harmonic spectrum, by frozen waves, found no imaginary mode at its own wavevectors."]}, "run_times": {"this_property": ["Drawing of randomly displaced supercells: 2 s on 4 vCPUs (AMD EPYC).", "r²SCAN single point, 72 runs: from 8 s (40 atoms, 18 k-points) to 27 s (50 atoms, 36 k-points) on 16 vCPUs (AMD EPYC), summing to 15 min.", "r²SCAN single point, 74 runs: from 10 s (30 atoms, 12 k-points) to 37 s (40 atoms, 12 k-points) on 4 vCPUs (AMD EPYC), summing to 29 min.", "r²SCAN DFPT permittivity and Born charges with their ground state (10 atoms, 120 k-points, further k-points of its own for the field's response): 24 s on 16 vCPUs (AMD EPYC).", "phono3py and FourPhonon, phonon Boltzmann transport with three-phonon scattering and randomly sampled four-phonon processes, after a fit of force constants to given forces (10 atoms, 1,078 three-phonon q-points): 6.1 min on 16 vCPUs (AMD EPYC).", "Together these used 7.6 vCPU-hours."]}}